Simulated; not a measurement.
{"subject": "Diffusion of one Cu adatom at an A step (with a square microfacet) of Co(0001)", "series": ["Adatoms at an A step (with a square microfacet) of Co(0001), in which the adatom changes", "Cu adatoms at an A step (with a square microfacet) of metals' close-packed faces, in which the substrate's metal changes"], "substrate": "The cell has Co₁₀₈ and one adatom, in 7.55 × 17.90 Å at 90°, and is 24.5 Å high. It was cut from the hcp crystal (a = 2.516 Å in RPBE, and r²SCAN+rVV10's c/a of 1.626), with close-packed rows along x, and its lowest 54 atoms are held. The slab is the vicinal (1 0 -1 8) face, whose straight steps have no kinks and lie only four or five rows apart. In RPBE the slab's moments of over 0.3 μB are all parallel. The clean slab was relaxed in each semilocal method, also from one random shake, which found nothing lower by over 0.02 eV. No other reconstruction was tried, whatever the real face does.", "method": {"RPBE": "Plane-wave PAW in the DFT code, with a cutoff of 420 eV (the middle of a smooth one), 4 × 2 k-points shifted off Γ, Gaussian smearing of 0.15 eV extrapolated to zero, and a dipole correction. Spin is collinear, with a free moment. Each site and saddle is converged to 0.03 eV/Å on DFT's own forces, and each saddle's DFT curvature along its path is negative or nearly zero, unless a doubt says otherwise. Forces had an SCF tolerance of 1e-6 eV an atom, which is looser than the default. Each energy had the default, and the program's search for lower electronic states. In a magnetic slab that search keeps the order of the slab's moments.", "r²SCAN+rVV10": "Converged in the same way at its own lattice constant (-2.1%), with a cutoff of 510 eV. Its points began at RPBE's, and it had no search of its own for other sites or paths.", "search": "The learned potential PET-OMat-S v1.0.0, corrected to this case's 36 RPBE points, proposed the structures. From 16 unlike places it found 5 sites and traced 5 paths between sites, and 3 exchanges with one surface atom, of which DFT followed the lowest if it came within about 0.6 eV of the hops. Every energy here is DFT's, but which sites a saddle joins, and the stability of each point in other directions, rest on that corrected potential.", "left_out": "The energies have no zero-point or thermal part, and no spin–orbit coupling. The cell is neutral, and the surface has no defects but those named."}, "known_errors": ["Against 5 measured barriers along steps, r²SCAN+rVV10's median error is 35% (0.27 eV), and against 10 measured Ehrlich–Schwoebel barriers it is 0.15 eV (120% of their mean size), with 0.68 eV the worst. PBEsol's are 39% and 136%, and RPBE's 30% and 98%. Always guessing the median measured value would err by 18% and 0.05 eV (44%), so both miss our marks. It was noticed afterwards that one measured descent probably counts from a trap at the step's brink. Counted so, r²SCAN+rVV10's median error falls to 0.10 eV (85%), which still misses. Real steps have kinks, at which descent can be easier. On flat faces, mostly of metals, r²SCAN+rVV10's barriers have a median error of 26% against 87 measurements, which misses our mark of 20%.", "Against 26 measured adsorption energies of metal atoms, nearly all on metals, r²SCAN+rVV10's median error is 26% (0.53 eV; always guessing the measured median gives 15%), and it binds too strongly in 21. That misses our mark of 10%.", "A harder search from other starts, begun on another potential, was made for 7 random cases of this sort (1 slower one had not ended, and may do worse). It changed none of 27 barriers by over 0.03 eV, and 1 more had a value in only one of the searches. Rearranged structures are only met by chance, and it met one over 0.1 eV below the usual search's lowest in none of those cases.", "In 4 random cases at steps, one more layer with a finer k-mesh and more vacuum changed barriers by a mean of 0.02 eV (4% of their mean size) and at most 0.05 eV, and adsorption energies by a mean of 0.01 eV (1% or less of their mean size) and at most 0.01 eV. It changed one case's Ehrlich–Schwoebel barriers by more, from +0.09 to -0.06 eV by a hop, and from -0.07 to -0.16 by exchange. Wider terraces weren't tried. "], "meanings": "An adsorption energy is from the clean slab and the free atom, and is negative where the atom binds. The terrace's hop runs along the step, between the first and second rows behind the edge's own. A barrier for descending counts from the lowest site at the brink, or from the terrace's if the brink has none. An Ehrlich–Schwoebel barrier is the descent's saddle less that of the terrace's hop. In an exchange the adatom takes the place of an atom of the edge, and pushes it out to the step's foot. Exchange on the terrace and along the foot isn't covered, though on some (100) faces it is the terrace's easier move.", "energies_eV": {"barrier for hopping on the terrace": {"RPBE": 0.067, "r²SCAN+rVV10": 0.076}, "barrier for hopping along the step's foot": {"RPBE": 0.261, "r²SCAN+rVV10": 0.239}, "barrier for descending by a hop": {"RPBE": 0.446, "r²SCAN+rVV10": 0.651}, "Ehrlich–Schwoebel barrier, by a hop": {"RPBE": 0.374, "r²SCAN+rVV10": 0.605}, "barrier for descending by exchange": {"RPBE": 0.596, "r²SCAN+rVV10": 0.369}, "Ehrlich–Schwoebel barrier, by exchange": {"RPBE": 0.524, "r²SCAN+rVV10": 0.323}, "energy at the step's foot, from the terrace": {"RPBE": -0.511, "r²SCAN+rVV10": -0.56}, "adsorption energy at the step's foot": {"RPBE": -3.033, "r²SCAN+rVV10": -3.926}}, "rates_per_second": {"about": "At 25, 100, 250 and 400 °C, for crossing one copy of that saddle from the site that its barrier counts from, by transition-state theory with no tunnelling or recrossing. Every method takes RPBE's prefactors, which treat the adatom alone, on a held slab, as a quantum harmonic oscillator. The prefactors haven't been checked against measurements, and an error of 0.1 eV in a barrier changes a rate 49-fold at 25 °C and 5.6-fold at 400 °C.", "hopping on the terrace": {"prefactor": "1.6e12, 1.6e12, 1.6e12, 1.6e12 (from vibrations of 2.1, 2.2 and 5.2 THz at the site, and 2.8 and 5.3 THz across the saddle)", "RPBE": "1.2e11, 2.0e11, 3.6e11, 5.1e11", "r²SCAN+rVV10": "8.3e10, 1.5e11, 3.0e11, 4.3e11"}, "hopping along the step's foot": {"prefactor": "3.5e12, 3.4e12, 3.4e12, 3.4e12 (from vibrations of 2.9, 3.7 and 4.8 THz at the site, and 2.9 and 5.2 THz across the saddle)", "RPBE": "1.3e8, 1.0e9, 1.0e10, 3.8e10", "r²SCAN+rVV10": "3.2e8, 2.0e9, 1.7e10, 5.6e10"}, "descending by a hop": {"prefactor": "1.6e12, 1.6e12, 1.6e12, 1.6e12 (from vibrations of 2.0, 2.0 and 5.2 THz at the site, and 2.7 and 5.0 THz across the saddle)", "RPBE": "4.6e4, 1.5e6, 8.0e7, 7.2e8", "r²SCAN+rVV10": "1.6e1, 2.6e3, 8.5e5, 2.1e7"}, "descending by exchange": {"prefactor": "1.6e12, 1.6e12, 1.6e12, 1.6e12 (assumed to be that for hopping on the terrace, so these rates may be tenfold off or more)", "RPBE": "1.4e2, 1.4e4, 2.9e6, 5.5e7", "r²SCAN+rVV10": "9.3e5, 1.7e7, 4.5e8, 2.8e9"}}, "sites_and_saddles_in_RPBE": {"terrace site": {"nearest_neighbours_A": "2 Co at 2.43, 1 Co at 2.44", "distance_beyond_the_edge's_row_A": -2.82, "height_over_the_edge's_row_A": 2.0, "most_displaced_atom_of_the_slab": "Co, by 0.03 Å", "adatom's_Bader_charge_e": -0.01, "adatom's_Hirshfeld_moment_muB_along_the_top_layer's": 0.09, "change_in_the_work_function_eV": -0.2, "atoms_around_the_adatom_A": "Cu 0.00 0.00 0.00; Co -1.28 1.12 -1.75; Co 1.28 1.12 -1.75; Co 0.00 -1.03 -2.22; Co 0.00 3.18 -1.29; Co -2.51 -1.00 -2.21; Co 2.51 -1.00 -2.21; Co 0.00 0.85 -3.83"}, "saddle on the terrace": {"energy_over_the_terrace_site_eV": 0.067, "nearest_neighbours_A": "1 Co at 2.37, 1 Co at 2.38, 1 Co at 2.80", "distance_beyond_the_edge's_row_A": -3.22, "height_over_the_edge's_row_A": 2.02, "most_displaced_atom_of_the_slab": "Co, by 0.07 Å", "adatom's_Bader_charge_e": -0.01, "adatom's_Hirshfeld_moment_muB_along_the_top_layer's": 0.07, "change_in_the_work_function_eV": -0.2, "adatom's_rough_share_of_the_motion_along_the_path": 0.98, "atoms_around_the_adatom_A": "Cu 0.00 0.00 0.00; Co 0.58 1.55 -1.70; Co -0.74 -0.64 -2.18; Co 1.77 -0.60 -2.08; Co -1.93 1.47 -1.63; Co 3.08 1.50 -1.67; Co 0.54 -2.74 -2.62; Co -0.70 3.61 -1.22; Co -3.24 -0.62 -2.14; Co -0.71 1.25 -3.76"}, "site at the brink": {"energy_over_the_terrace_site_eV": -0.005, "nearest_neighbours_A": "3 Co at 2.45", "distance_beyond_the_edge's_row_A": -1.38, "height_over_the_edge's_row_A": 2.0, "most_displaced_atom_of_the_slab": "Co, by 0.03 Å", "adatom's_Bader_charge_e": -0.03, "adatom's_Hirshfeld_moment_muB_along_the_top_layer's": 0.05, "change_in_the_work_function_eV": -0.18, "atoms_around_the_adatom_A": "Cu 0.00 0.00 0.00; Co -1.27 -0.30 -2.08; Co 0.00 1.82 -1.64; Co 1.27 -0.30 -2.07; Co -2.50 1.79 -1.62; Co 2.51 1.78 -1.62; Co 0.00 -2.40 -2.54; Co 0.00 -0.56 -4.16"}, "saddle of the descent by a hop": {"energy_over_the_terrace_site_eV": 0.44, "nearest_neighbours_A": "2 Co at 2.39", "distance_beyond_the_edge's_row_A": 1.11, "height_over_the_edge's_row_A": 1.72, "most_displaced_atom_of_the_slab": "Co, by 0.03 Å", "adatom's_Bader_charge_e": -0.06, "adatom's_Hirshfeld_moment_muB_along_the_top_layer's": 0.11, "change_in_the_work_function_eV": -0.12, "adatom's_rough_share_of_the_motion_along_the_path": 0.98, "atoms_around_the_adatom_A": "Cu 0.00 0.00 0.00; Co -1.26 -0.70 -1.90; Co 1.27 -0.70 -1.90; Co 0.00 -2.78 -2.36; Co -1.26 1.22 -3.41; Co 1.26 1.22 -3.41; Co 0.00 -0.91 -3.97"}, "saddle of the descent by exchange": {"energy_over_the_terrace_site_eV": 0.591, "nearest_neighbours_A": "1 Co at 2.39, 1 Co at 2.43, 1 Co at 2.49, 1 Co at 2.67", "distance_beyond_the_edge's_row_A": -0.57, "height_over_the_edge's_row_A": 1.43, "most_displaced_atom_of_the_slab": "Co, by 1.29 Å, with its neighbours 1 Co at 2.21, 1 Co at 2.31, 1 Cu at 2.39, 1 Co at 2.55, 1 Co at 2.57 Å", "adatom's_Bader_charge_e": -0.12, "adatom's_Hirshfeld_moment_muB_along_the_top_layer's": 0.1, "change_in_the_work_function_eV": -0.06, "adatom's_rough_share_of_the_motion_along_the_path": 0.27, "atoms_around_the_adatom_A": "Cu 0.00 0.00 0.00; Co -0.80 1.97 -1.10; Co 1.14 -1.29 -1.71; Co -1.40 -1.21 -1.67; Co 2.25 0.79 -1.20; Co -2.79 0.79 -1.20; Co 1.09 0.66 -3.25; Co -1.38 0.68 -3.24; Co -0.14 -3.34 -2.19; Co -0.14 -1.46 -3.79; Co -0.03 2.86 -2.97; Co 3.62 -1.27 -1.71"}, "site at the step's foot": {"energy_over_the_terrace_site_eV": -0.511, "nearest_neighbours_A": "2 Co at 2.47, 1 Co at 2.53, 2 Co at 2.54", "distance_beyond_the_edge's_row_A": 2.22, "height_over_the_edge's_row_A": 0.08, "most_displaced_atom_of_the_slab": "Co, by 0.03 Å", "adatom's_Bader_charge_e": -0.05, "adatom's_Hirshfeld_moment_muB_along_the_top_layer's": 0.08, "change_in_the_work_function_eV": -0.06, "atoms_around_the_adatom_A": "Cu 0.00 0.00 0.00; Co 1.28 -0.23 -2.10; Co -1.28 -0.23 -2.10; Co 0.00 1.90 -1.67; Co 1.26 -2.13 -0.57; Co -1.26 -2.13 -0.57; Co 0.00 -2.37 -2.63; Co 2.51 1.88 -1.67; Co -2.51 1.88 -1.67; Co 0.00 0.91 -3.92"}, "saddle along the step's foot": {"energy_over_the_terrace_site_eV": -0.251, "nearest_neighbours_A": "1 Co at 2.35, 1 Co at 2.56, 2 Co at 2.58", "distance_beyond_the_edge's_row_A": 2.63, "height_over_the_edge's_row_A": 0.05, "most_displaced_atom_of_the_slab": "Co, by 0.11 Å", "adatom's_Bader_charge_e": -0.01, "adatom's_Hirshfeld_moment_muB_along_the_top_layer's": 0.06, "change_in_the_work_function_eV": -0.09, "adatom's_rough_share_of_the_motion_along_the_path": 0.95, "atoms_around_the_adatom_A": "Cu 0.00 0.00 0.00; Co 0.00 -0.65 -2.26; Co 0.00 -2.47 -0.66; Co 1.25 1.47 -1.71; Co -1.26 1.47 -1.71; Co 2.50 -0.62 -2.13; Co -2.51 -0.63 -2.13; Co 2.50 -2.54 -0.63; Co -2.51 -2.54 -0.63; Co 0.00 3.58 -1.25; Co 1.26 -2.77 -2.70; Co -1.27 -2.77 -2.70"}}, "clean_surface": {"work_function_eV": {"RPBE": 4.43, "r²SCAN+rVV10": 4.72}, "largest_Hirshfeld_moment_of_an_atom_muB": {"RPBE": 1.9, "r²SCAN+rVV10": 2.0}}, "free_atom": {"moment_muB": {"RPBE": 1.0, "r²SCAN+rVV10": 1.0}}, "run_times": ["r²SCAN+rVV10 relaxation of a bulk metal in the DFT code (2 atoms): 14 s on 8 vCPUs (AMD EPYC).", "r²SCAN+rVV10 relaxation of a clean slab (108 atoms): 966 s on 16 vCPUs (AMD EPYC).", "RPBE relaxation of a bulk metal in the DFT code (2 atoms): 13 s on 8 vCPUs (AMD EPYC).", "RPBE relaxation of a clean slab, 2 runs (108 atoms): 85 to 356 s each on 16 vCPUs (AMD EPYC).", "search for sites and paths on the learned potential PET-OMat-S v1.0.0 (109 atoms): 288 s on 8 vCPUs (AMD EPYC).", "RPBE single points that steer the search in the DFT code, 7 runs (109 atoms): 112 to 256 s each on 16 vCPUs (AMD EPYC).", "search for sites and paths on the learned potential PET-OMat-S v1.0.0, corrected to the DFT points so far, 4 runs (109 atoms): 204 to 486 s each on 8 vCPUs (AMD EPYC, Intel Xeon).", "RPBE points that settle a minimum, and its search for lower states, in the DFT code, 5 runs (109 atoms): 315 to 550 s each on 16 vCPUs (AMD EPYC, Intel Xeon).", "RPBE points that settle a saddle, and its search for lower states, in the DFT code, 4 runs (109 atoms): 483 to 593 s each on 16 vCPUs (AMD EPYC).", "RPBE single point of a clean slab, with the search for lower states, in the DFT code (108 atoms): 339 s on 16 vCPUs (AMD EPYC).", "RPBE states of a free atom in the DFT code (1 atoms): 11 s on 8 vCPUs (AMD EPYC).", "RPBE single points for the adatom's vibrations in the DFT code, 6 runs (109 atoms): 494 to 999 s each on 16 vCPUs (AMD EPYC, Intel Xeon).", "r²SCAN+rVV10 single point of a clean slab, with the search for lower states, in the DFT code (108 atoms): 1,022 s on 16 vCPUs (AMD EPYC).", "r²SCAN+rVV10 states of a free atom in the DFT code (1 atoms): 30 s on 8 vCPUs (AMD EPYC).", "r²SCAN+rVV10 points that settle a minimum, and its search for lower states, in the DFT code, 3 runs (109 atoms): 431 to 976 s each on 32 vCPUs (AMD EPYC).", "r²SCAN+rVV10 points that settle a saddle, and its search for lower states, in the DFT code, 4 runs (109 atoms): 601 to 1,407 s each on 32 vCPUs (AMD EPYC, Intel Xeon)."]}